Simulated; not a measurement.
{"series": "Permittivity and gap: perovskite AScO₃, as a (001) film at −2% biaxial strain", "what_changes": "A", "about": "These values are gathered from the members' own records, and the series may have further members that aren't given here. A pair of members is compared in the methods that have both. The methods disagree on it if two put it in opposite orders, each by more than any stated margin, and it's otherwise too close to tell if one is within that margin. Signs are counted likewise. A percentage is null where the mean size is within the margin. Agreement between methods doesn't show that they're right.", "quantities": [{"quantity": "1000 over the static permittivity normal to the film", "methods_and_checks": ["DFT in VASP at 0 K, in small ordered cells, from structures that the learned potential PET-MAD proposed. Each functional has its own relaxations. A ferroelectric cell's permittivity is that of one frozen domain. So a dopant or strain that makes it more polar can lower it here, and yet raise it at room temperature, by bringing the Curie point nearer. No such permittivity has a check against measurements. Of the checks against measurements that bear on such cells, r²SCAN+rVV10 passed 2 and missed 1, as the members' records say."], "members": [{"member": "Gd", "r²SCAN+rVV10": 37.7, "PBEsol": 35.0, "LDA": 37.2}, {"member": "La", "r²SCAN+rVV10": 31.2, "PBEsol": 29.3, "LDA": 31.1}], "agreement": {"margin": 0.5, "all methods": {"on_each_member's_sign": {"agree": 2, "disagree": 0}, "on_each_pair's_order": {"agree": 1, "disagree": 0}}, "PBEsol against r²SCAN+rVV10": {"on_each_member's_sign": {"agree": 2, "disagree": 0}, "on_each_pair's_order": {"agree": 1, "disagree": 0}, "mean_difference": -2.3, "mean_absolute_difference_as_percent_of_the_mean_size": 6.7, "mean_absolute_difference_in_changes_between_members_as_percent_of_their_mean_size": 12.3}, "LDA against r²SCAN+rVV10": {"on_each_member's_sign": {"agree": 2, "disagree": 0}, "on_each_pair's_order": {"agree": 1, "disagree": 0}, "mean_difference": -0.3, "mean_absolute_difference_as_percent_of_the_mean_size": 0.9, "mean_absolute_difference_in_changes_between_members_as_percent_of_their_mean_size": 6.2}}}, {"quantity": "1000 over the mean static permittivity", "methods_and_checks": ["DFT in VASP at 0 K, in small ordered cells, from structures that the learned potential PET-MAD proposed. Each functional has its own relaxations. A ferroelectric cell's permittivity is that of one frozen domain. So a dopant or strain that makes it more polar can lower it here, and yet raise it at room temperature, by bringing the Curie point nearer. No such permittivity has a check against measurements. Of the checks against measurements that bear on such cells, r²SCAN+rVV10 passed 2 and missed 1, as the members' records say."], "members": [{"member": "Gd", "r²SCAN+rVV10": 41.6, "PBEsol": 38.5, "LDA": 41.3}, {"member": "La", "r²SCAN+rVV10": 35.9, "PBEsol": 33.8, "LDA": 35.5}], "agreement": {"margin": 0.5, "all methods": {"on_each_member's_sign": {"agree": 2, "disagree": 0}, "on_each_pair's_order": {"agree": 1, "disagree": 0}}, "PBEsol against r²SCAN+rVV10": {"on_each_member's_sign": {"agree": 2, "disagree": 0}, "on_each_pair's_order": {"agree": 1, "disagree": 0}, "mean_difference": -2.6, "mean_absolute_difference_as_percent_of_the_mean_size": 6.7, "mean_absolute_difference_in_changes_between_members_as_percent_of_their_mean_size": 17.5}, "LDA against r²SCAN+rVV10": {"on_each_member's_sign": {"agree": 2, "disagree": 0}, "on_each_pair's_order": {"agree": 1, "disagree": 0}, "mean_difference": -0.35, "mean_absolute_difference_as_percent_of_the_mean_size": 0.9, "mean_absolute_difference_in_changes_between_members_as_percent_of_their_mean_size": 1.8}}}, {"quantity": "the permittivity between fields of ±1 MV/cm normal to the film", "methods_and_checks": ["DFT in VASP at 0 K, in small ordered cells, from structures that the learned potential PET-MAD proposed. Each functional has its own relaxations. For such cells it has no check against measurements."], "members": [{"member": "Gd", "r²SCAN+rVV10": 26.3, "PBEsol": 28.6, "LDA": 26.7}, {"member": "La", "r²SCAN+rVV10": 32.0, "PBEsol": 34.2, "LDA": 32.3}], "agreement": {"margin": 1.0, "all methods": {"on_each_member's_sign": {"agree": 2, "disagree": 0}, "on_each_pair's_order": {"agree": 1, "disagree": 0}}, "PBEsol against r²SCAN+rVV10": {"on_each_member's_sign": {"agree": 2, "disagree": 0}, "on_each_pair's_order": {"agree": 1, "disagree": 0}, "mean_difference": 2.25, "mean_absolute_difference_as_percent_of_the_mean_size": 7.7, "mean_absolute_difference_in_changes_between_members_as_percent_of_their_mean_size": 1.8}, "LDA against r²SCAN+rVV10": {"on_each_member's_sign": {"agree": 2, "disagree": 0}, "on_each_pair's_order": {"agree": 1, "disagree": 0}, "mean_difference": 0.35, "mean_absolute_difference_as_percent_of_the_mean_size": 1.2, "mean_absolute_difference_in_changes_between_members_as_percent_of_their_mean_size": 1.8}}}, {"quantity": "the gap, in eV", "methods_and_checks": ["DFT in VASP at 0 K, in small ordered cells, from structures that the learned potential PET-MAD proposed. Each functional has its own relaxations, but for the hybrids and any G₀W₀, which are on the r²SCAN+rVV10 structures. Of the checks against measurements that bear on such cells, HSE06 passed 1 and missed none, as the members' records say."], "members": [{"member": "Gd", "r²SCAN+rVV10": 4.97, "PBEsol": 4.39, "LDA": 4.38, "HSE06": 6.23, "dielectric-dependent hybrid": 6.54}, {"member": "La", "r²SCAN+rVV10": 4.51, "PBEsol": 3.92, "LDA": 3.89, "HSE06": 5.87, "dielectric-dependent hybrid": 6.05}], "agreement": {"margin": 0.02, "all methods": {"on_each_member's_sign": {"agree": 2, "disagree": 0}, "on_each_pair's_order": {"agree": 1, "disagree": 0}}, "PBEsol against r²SCAN+rVV10": {"on_each_member's_sign": {"agree": 2, "disagree": 0}, "on_each_pair's_order": {"agree": 1, "disagree": 0}, "mean_difference": -0.585, "mean_absolute_difference_as_percent_of_the_mean_size": 12.3, "mean_absolute_difference_in_changes_between_members_as_percent_of_their_mean_size": 2.2}, "LDA against r²SCAN+rVV10": {"on_each_member's_sign": {"agree": 2, "disagree": 0}, "on_each_pair's_order": {"agree": 1, "disagree": 0}, "mean_difference": -0.605, "mean_absolute_difference_as_percent_of_the_mean_size": 12.8, "mean_absolute_difference_in_changes_between_members_as_percent_of_their_mean_size": 6.5}, "HSE06 against r²SCAN+rVV10": {"on_each_member's_sign": {"agree": 2, "disagree": 0}, "on_each_pair's_order": {"agree": 1, "disagree": 0}, "mean_difference": 1.31, "mean_absolute_difference_as_percent_of_the_mean_size": 27.6, "mean_absolute_difference_in_changes_between_members_as_percent_of_their_mean_size": 21.7}, "dielectric-dependent hybrid against r²SCAN+rVV10": {"on_each_member's_sign": {"agree": 2, "disagree": 0}, "on_each_pair's_order": {"agree": 1, "disagree": 0}, "mean_difference": 1.56, "mean_absolute_difference_as_percent_of_the_mean_size": 32.8, "mean_absolute_difference_in_changes_between_members_as_percent_of_their_mean_size": 6.5}}}]}